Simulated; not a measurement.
{"formula": "TlHgCl3", "space_group": "Pnma", "property": "relaxed structure and ground state", "method": {"name": "PBEsol", "program": "VASP 6.6.1", "in_general": "The crystal is relaxed with density functional theory in VASP, a plane-wave PAW code, using PBEsol, a GGA functional, with spin. DFT starts from a learned potential's guess (PET-MAD or PET-OMat) where that lies near the starting structure, and from the starting structure too where the guess goes far. A few collinear magnetic orders are tried wherever a moment survives, and the relaxation keeps the starting symmetry unless such an order lowers it. All this is at 0 K, for perfectly ordered crystals, without zero-point energy, spin–orbit coupling, a Hubbard U or long-range dispersion forces. VASP gives the energies, forces and stresses, and our own optimiser moves the atoms and the cell, with the stress corrected for the finite cutoff.", "caveats": ["Spin–orbit coupling, which is left out, may narrow this gap. In our tests on 202 insulators with thallium, pooled over methods from PBE and r²SCAN to hybrids and G₀W₀, it took 0.15 eV off the gap in the median, and up to 1.0."]}, "structure": {"cell": {"a": 9.146, "b": 4.302, "c": 13.87}, "sites": [["Tl", "4c", 0.0451, 0.25, 0.1653], ["Hg", "4c", 0.3284, 0.25, 0.9532], ["Cl", "4c", 0.2265, 0.25, 0.7946], ["Cl", "4c", 0.3452, 0.25, 0.517], ["Cl", "4c", 0.4587, 0.25, 0.1042]], "relaxed_in": "PBEsol", "starting_structure": "a calculated one from the Materials Project", "before_relaxation": {"space_group": "Pnma", "cell": {"a": 9.248, "b": 4.37, "c": 14.073}, "sites": [["Tl", "4c", 0.048, 0.25, 0.1662], ["Hg", "4c", 0.3273, 0.25, 0.9534], ["Cl", "4c", 0.2277, 0.25, 0.7953], ["Cl", "4c", 0.3445, 0.25, 0.5162], ["Cl", "4c", 0.4571, 0.25, 0.1034]]}}, "values": {"volume_Å3_per_atom": 27.28, "density_g_per_cm3": 6.22, "formation_energy_eV_per_atom": -0.808, "band_gap_eV": 2.55, "least_direct_gap_eV": 2.55, "magnetic_order": "none"}, "notes_on_the_results": {"notes": ["Relaxed TlHgCl₃: space group Pnma, 20 atoms in the primitive cell, 27.28 Å³ per atom, 6.22 g/cm³", "Neighbours: Tl has 8 Cl at 3.12 to 3.49 Å [1 more Cl at 3.88 Å]. Hg has 6 Cl (2 at 2.39 to 2.41 and 4 at 2.82 to 3.01 Å, the nearest two 173° apart). Cl1 has 1 Hg at 2.39 Å and 4 Tl (2 at 3.33 and 2 at 3.49 Å). Cl2 has 2 Hg at 2.82 Å (100° apart) and 3 Tl (1 at 3.12 and 2 at 3.14 Å). Cl3 has 3 Hg (1 at 2.41 and 2 at 3.01 Å) and 1 Tl at 3.29 Å. The shortest Tl–Hg distance is 3.92 Å.", "Formation energy: −0.808 eV per atom, from hcp Tl (space group P6_3/mmc), solid Hg (space group R-3m) and Cl₂ molecules.", "Magnetism: no moments survive from a start with parallel spins.", "Band gap (PBEsol): 2.55 eV, direct, at the zone-boundary point k = (0, 0, 0.5). Spin–orbit coupling, which is left out, may narrow this gap. In our tests on 202 insulators with thallium, pooled over methods from PBE and r²SCAN to hybrids and G₀W₀, it took 0.15 eV off the gap in the median, and up to 1.0. Here k is in the reciprocal axes of the conventional cell."]}, "run_times": {"this_calculation": ["VASP, PBEsol single point (20 atoms, 12 k-points, spin-polarised, light settings): 3.2 min on 32 vCPUs (AMD EPYC).", "The learned potential PET-OMat, finite-difference Hessian to precondition DFT's relaxation, 2 runs (20 atoms): 9 to 12 s each on 4 vCPUs.", "VASP, PBEsol relaxation, 2 runs (20 atoms): 4.6 min (48 k-points, 3 steps) and 5.1 min (12 k-points, 5 steps) on 32 vCPUs (AMD EPYC).", "VASP, PBEsol single point with band energies (20 atoms, 16 k-points, bands at 131 k-points): 10 min on 32 vCPUs (AMD EPYC).", "Together these used 12 vCPU-hours."]}}